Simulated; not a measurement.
{"series": "Exchange of hydroxide, oxide or water for HF, to give M(VI) with 4 × fluoride, at a net charge of −2", "what_changes": "the element M", "about": "These values are gathered from the members' own records, and the series may have further members that aren't given here. A pair of members is compared in the methods that have both. The methods disagree on it if two put it in opposite orders, each by more than any stated margin, and it's otherwise too close to tell if one is within that margin. Signs are counted likewise. A percentage is null where the mean size is within the margin. Agreement between methods doesn't show that they're right.", "quantities": [{"quantity": "log₁₀ K of exchange, with 12 outer waters", "methods_and_checks": ["Single points in def2-TZVPD and SMD water, with any CCSD(T) in a local approximation (DLPNO) and near its basis limit, on B3LYP-D4's structures and vibrations of the lowest forms that a learned potential proposed, at 25 °C. Any CCSD(T) has ωB97M-V's outer waters. All methods share their arrangements, which scatter by about 6 kJ/mol a solute, so small differences between members may be chance. We found too few measured constants of this sort to check it. As a rough guide, this is the check of our binding constants. Against 553 binding constants that were measured, or follow from measured constants, ωB97M-V's values with 12 outer waters were 2.5 powers of ten off on average (50% of their mean size), with a mean error of +1.8.", "The local approximation can err more for a metal's oxo ions than for other species. On seven such reactions it was within 0.04 eV of canonical CCSD(T) for four, and off by 1.0, 2.2 and 2.3 powers of ten for the rest, the last being for HMnO₄'s pKa with no outer waters, which it puts at −2.0 against the canonical −4.3 (about 50% off)."], "members": [{"member": "Mo", "note": "[MoO₂F₃(OH)]²⁻ + HF ⇌ [MoO₂F₄]²⁻ + H₂O.", "ωB97M-V": 3.9, "PBE0-D3(BJ)": 2.5, "r²SCAN-D4": 1.9, "CCSD(T)": 3.7}, {"member": "W", "note": "[WO₂F₃(OH)]²⁻ + HF ⇌ [WO₂F₄]²⁻ + H₂O.", "ωB97M-V": 5.7, "PBE0-D3(BJ)": 3.6, "r²SCAN-D4": 3.9, "CCSD(T)": 5.3}], "agreement": {"margin": 0.5, "all methods": {"on_each_member's_sign": {"agree": 2, "disagree": 0}, "on_each_pair's_order": {"agree": 1, "disagree": 0}}, "PBE0-D3(BJ) against ωB97M-V": {"on_each_member's_sign": {"agree": 2, "disagree": 0}, "on_each_pair's_order": {"agree": 1, "disagree": 0}, "mean_difference": -1.75, "mean_absolute_difference_as_percent_of_the_mean_size": 36.5, "mean_absolute_difference_in_changes_between_members_as_percent_of_their_mean_size": 38.9}, "r²SCAN-D4 against ωB97M-V": {"on_each_member's_sign": {"agree": 2, "disagree": 0}, "on_each_pair's_order": {"agree": 1, "disagree": 0}, "mean_difference": -1.9, "mean_absolute_difference_as_percent_of_the_mean_size": 39.6, "mean_absolute_difference_in_changes_between_members_as_percent_of_their_mean_size": 11.1}, "CCSD(T) against ωB97M-V": {"on_each_member's_sign": {"agree": 2, "disagree": 0}, "on_each_pair's_order": {"agree": 1, "disagree": 0}, "mean_difference": -0.3, "mean_absolute_difference_as_percent_of_the_mean_size": 6.3, "mean_absolute_difference_in_changes_between_members_as_percent_of_their_mean_size": 11.1}}}, {"quantity": "log₁₀ K of exchange, with no outer waters", "methods_and_checks": ["Single points in def2-TZVPD and SMD water, with any CCSD(T) in a local approximation (DLPNO) and near its basis limit, on B3LYP-D4's structures and vibrations of the lowest forms that a learned potential proposed, at 25 °C. Each species' form was chosen by ωB97M-V, allowing for outer waters, and so needn't be its lowest without them, or in another method. We found too few measured constants of this sort to check it. As a rough guide, this is the check of our binding constants. Against 553 binding constants that were measured, or follow from measured constants, ωB97M-V's values with no outer waters were 9.3 powers of ten off on average (185% of their mean size), with a mean error of +9.3.", "The local approximation can err more for a metal's oxo ions than for other species. On seven such reactions it was within 0.04 eV of canonical CCSD(T) for four, and off by 1.0, 2.2 and 2.3 powers of ten for the rest, the last being for HMnO₄'s pKa with no outer waters, which it puts at −2.0 against the canonical −4.3 (about 50% off)."], "members": [{"member": "Mo", "note": "[MoO₂F₃(OH)]²⁻ + HF ⇌ [MoO₂F₄]²⁻ + H₂O.", "ωB97M-V": 8.1, "PBE0-D3(BJ)": 7.8, "r²SCAN-D4": 8.4, "LC-ωPBE-D3(BJ)": 8.5, "CCSD(T)": 7.8}, {"member": "W", "note": "[WO₂F₃(OH)]²⁻ + HF ⇌ [WO₂F₄]²⁻ + H₂O.", "ωB97M-V": 8.1, "PBE0-D3(BJ)": 7.8, "r²SCAN-D4": 8.5, "LC-ωPBE-D3(BJ)": 8.4, "CCSD(T)": 7.7}], "agreement": {"margin": 0.5, "all methods": {"on_each_member's_sign": {"agree": 2, "disagree": 0}, "on_each_pair's_order": {"agree": 0, "disagree": 0, "too_close_to_tell": 1}}, "PBE0-D3(BJ) against ωB97M-V": {"on_each_member's_sign": {"agree": 2, "disagree": 0}, "on_each_pair's_order": {"agree": 0, "disagree": 0, "too_close_to_tell": 1}, "mean_difference": -0.3, "mean_absolute_difference_as_percent_of_the_mean_size": 3.7, "mean_absolute_difference_in_changes_between_members_as_percent_of_their_mean_size": null}, "r²SCAN-D4 against ωB97M-V": {"on_each_member's_sign": {"agree": 2, "disagree": 0}, "on_each_pair's_order": {"agree": 0, "disagree": 0, "too_close_to_tell": 1}, "mean_difference": 0.35, "mean_absolute_difference_as_percent_of_the_mean_size": 4.3, "mean_absolute_difference_in_changes_between_members_as_percent_of_their_mean_size": null}, "LC-ωPBE-D3(BJ) against ωB97M-V": {"on_each_member's_sign": {"agree": 2, "disagree": 0}, "on_each_pair's_order": {"agree": 0, "disagree": 0, "too_close_to_tell": 1}, "mean_difference": 0.35, "mean_absolute_difference_as_percent_of_the_mean_size": 4.3, "mean_absolute_difference_in_changes_between_members_as_percent_of_their_mean_size": null}, "CCSD(T) against ωB97M-V": {"on_each_member's_sign": {"agree": 2, "disagree": 0}, "on_each_pair's_order": {"agree": 0, "disagree": 0, "too_close_to_tell": 1}, "mean_difference": -0.35, "mean_absolute_difference_as_percent_of_the_mean_size": 4.3, "mean_absolute_difference_in_changes_between_members_as_percent_of_their_mean_size": null}}}, {"quantity": "the product's shortest bond from the centre to that ligand, in Å", "methods_and_checks": ["B3LYP-D4 in C-PCM water, with no outer waters. Each species' form was chosen by ωB97M-V, allowing for outer waters, and so needn't be its lowest without them, or in another method."], "members": [{"member": "Mo", "note": "In [MoO₂F₄]²⁻.", "B3LYP-D4": 1.948}, {"member": "W", "note": "In [WO₂F₄]²⁻.", "B3LYP-D4": 1.947}]}]}